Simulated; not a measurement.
{"formula": "ZnAl2Te4", "space_group": "I-4", "property": "point defect", "of": {"defect": "Te on Zn's site"}, "method": {"name": "HSE06 supercell at one k-point, with the atoms held where r²SCAN+rVV10 left them after a search in PBEsol, and corrected for its size", "program": "VASP 6.6.1, with our DFT code for the band gap and the permittivities, and pydefect 0.10.1 for the correction", "known_error": "This sort of defect wasn't checked systematically, but donors' levels deeper than 0.1 eV were 0.3 eV from measured ones on average, and anion vacancies' 0.5 eV."}, "notes": ["Charges from +4 to −2 were calculated, in a supercell of 56 atoms whose images lie 12.0 Å apart. There, at one mean-value k-point, away from Γ, VASP relaxed 28 defect structures with PBEsol, and then, with r²SCAN+rVV10, the best at each charge that the defect held. A relaxation stops, often at its first step in the second functional, once it is predicted to gain under 4 meV more in the first or 8 meV in the second, and that gain is counted. One that runs out of steps may have up to 50 meV left. The size correction (after Kumagai and Oba) uses a static permittivity of 9.6 to 9.8 by axis.", "Only the nearest neighbours are listed, so longer bonds may be left out.", "The remaining notes are on the crystal's structure and ground state.", "The gap in r²SCAN+rVV10 is typically 20 to 30% too narrow, by our tests.", "With spin–orbit coupling a gap in r²SCAN+rVV10 is usually too narrow, so it needn't be nearer the real one than the gap without."], "caution": "Some of these results are doubtful; see the notes after them.", "structure": {"cell": {"a": 6, "c": 11.829}, "sites": [["Zn", "2a", 0, 0, 0], ["Al", "2b", 0, 0, 0.5], ["Al", "2c", 0, 0.5, 0.25], ["Te", "8g", 0.2349, 0.2617, 0.6328]], "relaxed_in": "r²SCAN+rVV10", "starting_structure": "a calculated one from the Materials Project"}, "values": {"host_band_gap_eV": 2.44, "stable_charges": [2, 1, 0, -2], "further_charges_may_be_stable": true, "transition_levels": [{"charges": "+2/+1", "above_valence_band_eV": 0.15, "below_conduction_band_eV": 2.29}, {"charges": "+1/0", "above_valence_band_eV": 0.54, "below_conduction_band_eV": 1.9}, {"charges": "0/-2", "above_valence_band_eV": 1.54, "below_conduction_band_eV": 0.9}]}, "ground_state": {"method": "r²SCAN+rVV10", "program": "our DFT code", "energy_above_hull_meV_per_atom": 0, "magnetic_order": "none"}, "notes_on_the_results": {"notes": ["VASP then ran HSE06 on five of the defect's structures and on the perfect cell, with the atoms held. Those are the states that were stable in r²SCAN or might become so, and the hybrid hasn't tested any other charge. The valence-band top is the perfect cell's highest level, moved by r²SCAN's step from its k-point to the true top, and the gap of 2.4 eV is HSE06's by our DFT code. These values leave out spin–orbit coupling, which narrows the ground state's gap by 0.27 eV.", "As the Fermi level rises through the gap, the defect's charge goes from +2 to +1, then 0, then −2. (+2/+1) lies 0.15 eV above the valence-band top and 2.29 eV below the conduction-band bottom. (+1/0) lies 0.54 eV above the valence-band top and 1.90 eV below the conduction-band bottom. (0/−2) lies 1.54 eV above the valence-band top and 0.90 eV below the conduction-band bottom. It takes more than one electron at once, but there the charge −1 lies 0.01 eV higher, so near that a negative U isn't shown.", "Counting from the valence-band top, the study from r²SCAN+rVV10's energies, in the same gap, has (+2/+1) at 0.19 eV; (+1/0) at 0.65 eV; (0/−1) at 1.49 eV; (−1/−2) at 1.55 eV.", "At a charge of +2, it has 4 Te at 2.93 to 3.01 Å, where Zn had 4 Te at 2.65 Å. At a charge of +1, with one unpaired electron and 85% of the atoms' spin on two Te, it has 4 Te at 2.90 to 3.35 Å, where Zn had 4 Te at 2.65 Å, and lies 0.7 Å off the site. At a charge of 0, it has 3 Te at 2.88 to 2.92 Å, where Zn had 4 Te at 2.65 Å (of which 1 Te is now 3.67 Å away), and lies 1.0 Å off the site. At a charge of −2, it has 2 Al at 2.80 Å and 2 Te at 2.85 to 3.00 Å, where Zn had 4 Te at 2.65 Å (of which 2 Te are now 3.66 to 3.72 Å away), and lies 1.5 Å off the site, and one Te atom has moved 1.1 Å away from the defect's site, and two Te have formed a bond of 3.17 Å.", "That near the valence-band top, and at so high a charge, (+2/+1) may not lie in the gap at all, given the error of the correction for the cell's size.", "HSE06 often makes so wide a gap too narrow, by a few tenths of an eV or, in the widest, by over 2 eV, so levels may lie further from one edge or both than is given, and one just inside the true gap may be missed."]}, "run_times": {"this_property": ["Our DFT code, r²SCAN single point, 2 runs (7 atoms): 8 s (4×4×4 k-mesh) and 13 s (200 k-points) on 4 vCPUs (AMD EPYC).", "Our DFT code, r²SCAN single point with band energies, 3 runs (7 atoms): from 8 s (5×5×5 k-mesh, bands at 4 k-points) to 15 s (4×4×4 k-mesh, bands at 62 k-points) on 4 vCPUs (AMD EPYC), summing to 37 s.", "Our DFT code, HSE06 single point with band energies (7 atoms, 4×4×4 k-mesh, bands at 2 k-points): 48 s on 16 vCPUs (AMD EPYC).", "Our DFT code, r²SCAN DFPT Γ-point phonons, permittivity and Born charges with their ground state (7 atoms, 75 k-points, 7×7×7 k-mesh for the density and further k-points of its own for the field's response): 44 s on 16 vCPUs (AMD EPYC).", "pydefect, finite-size charge corrections, 30 runs: 2 to 3 s each on 4 vCPUs, summing to 68 s.", "Its runs, timed or not, include those on the perfect crystal, and the semilocal search for the defect's structures."]}}